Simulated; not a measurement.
{"formula": "RhSn2", "space_group": "Cmce", "property": "plasma frequency and Fermi velocity", "method": {"name": "r²SCAN", "program": "The DFT code and BoltzTraP2 26.3.1", "known_error": "In our tests on 28 metals, its plasma frequencies missed the measured ones by 13% in the median and were mostly too high, most of all in the magnets Fe and FeSn, at 1.7 and 2.6 times the measured."}, "notes": ["BoltzTraP2 interpolated the bands from 2621 irreducible k-points. The sums over the Fermi surface are at 300 K, without spin–orbit coupling. The plasma frequency is Drude's, unscreened. All electrons are taken to have one mean free path λ, which isn't calculated. Correlations that make electrons heavier are left out."], "values": {"plasma_frequency_eV": 3.79, "rms_fermi_velocity_1e5_m_per_s": 6.22, "resistivity_times_mean_free_path_1e-16_ohm_m2": 22.7, "lowest_plasma_frequency_eV": 1.86, "highest_plasma_frequency_eV": 4.46, "resistivity_times_mean_free_path_along_best_axis_1e-16_ohm_m2": 16.8, "resistivity_times_mean_free_path_along_worst_axis_1e-16_ohm_m2": 72.2}, "structure": {"cell": {"a": 12.292, "b": 6.325, "c": 6.328}, "sites": [["Rh", "8d", 0.118, 0, 0], ["Sn", "8e", 0.25, 0.247, 0.25], ["Sn", "8f", 0, 0.1636, 0.6634]], "relaxed_in": "r²SCAN", "starting_structure": "a calculated one from the Materials Project"}, "ground_state": {"method": "r²SCAN", "program": "dft", "energy_above_hull_meV_per_atom": 0, "magnetic_order": "none"}, "notes_on_the_results": {"notes": ["The plasma frequency is 4.46 eV along c, 4.45 along b and 1.86 along a, with a root mean square of 3.79.", "The resistivity times λ is 16.8 × 10⁻¹⁶ Ω m² along b, 17.0 along c and 72.2 along a, with a harmonic mean of 22.7."]}, "run_times": {"this_property": ["r²SCAN single point with band energies, 10 runs (12 atoms, 200 k-points): from 11 s (bands at 62 k-points) to 2.4 min (bands at 1,116 k-points) on 16 vCPUs, summing to 8.0 min.", "BoltzTraP2, band interpolation and Boltzmann transport, 5 runs (12 atoms, 7 bands): from 3 s (62 irreducible k-points) to 39 s (2,621 irreducible k-points) on 4 vCPUs (Intel Xeon), summing to 60 s.", "Together these used 2.2 vCPU-hours."]}}